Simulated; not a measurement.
{"film": "amorphous In₂O₃", "defect": "an added H₂ molecule", "series": "H₂ molecules in amorphous In₂O₃, from site to site", "method": "Plane-wave PAW DFT in our DFT code, at the one k-point (¼, ¼, ¼) and at the film's own fixed lattice. r²SCAN found the structures, with the middle of a smooth cutoff at 330 eV in the searches and then at 540 eV. HSE06, DD-PBE0 and HISS are single points at those structures, at 510 eV. DD-PBE0 has 1/ε∞ = 0.243 of exact exchange, by the film's calculated ε∞, and HISS is a double range-separated hybrid. An even number of electrons was relaxed without spin, and then tested for a lower magnetic state in r²SCAN, but in the hybrids only at saddles with a narrow gap. \"HSE06, relaxed\" is no single point, but has each structure converged again in HSE06. At each charge DFT relaxed starting structures about the site, and for a full shell that stayed there a learned potential proposed more. The lowest form at the site was taken, which needn't be the lowest in the cell. Where hops were searched, it then settled, step by step, into any lower minimum that it reaches with its electrons kept, either over less than 0.2 eV or, if that minimum is no hop away, by a way no higher than its lowest hop. Values are for the settled form unless they say otherwise. Only intact H₂ was searched, and a split pair may lie lower. Its turning is treated as a harmonic vibration, which is crude in a wide void. A formation energy has the Fermi level at the conduction edge, counts O from ½O₂ and H from ½H₂ at rest, and has Kumagai and Oba's correction for a charge's images. A level (q/q′) is the Fermi level at which those charges tie. Levels are counted from the same method's conduction edge in the perfect cell, with its atoms at rest, so a negative one is in the gap and a positive one in the band. That edge is at Γ, from a 2×2×2 mesh. Electrons that spread over more than a quarter of the atoms are the band's, and give no value. Atoms' shares and charges, lengths and harmonic wavenumbers are r²SCAN's. A free energy adds the ideal gas and three modes for each atom that comes or goes, and no other change in the film's vibrations or edges. To see whether the glass itself had relaxed, each full shell's form was undone, with any missing O put back in the best of up to 25 holes. A form one hop away wasn't, and may include such a gain. It's the end of one of the lowest few hops, and others may end lower. In, Ga and Zn count as bonded to O within 2.65, 2.35 and 2.5 Å, and to H within 2.45, 2.2 and 2.25. A bond to O is broken or made if it passes that by 0.15 Å on both sides. Coordinates are in Å from the O, the vacant site, the H or the middle of two H.", "film's_making": "The film is modelled by 7 cubic, periodic and stoichiometric cells of 180 atoms, with no surface and no hydrogen of their own. A learned potential cooled each from a melt, at 30 K/ps from 1,900 to 700 K, at no pressure. Most compositions were cooled more slowly, but those like this one then tend to crystallise. 5 more of this film's cells were dropped for beginning to crystallise. r²SCAN relaxed the cells to zero pressure, though a cube keeps a shear stress of about 1 GPa, and aged them: it put a vacancy (neutral, and +2) or a proton at each O, or a hydride beside each metal atom, relaxed, undid that and relaxed again, and kept any form that was over 0.04 eV lower with no O–O or metal–metal bond. A wider search can still find lower ones. A sputtered or ALD film isn't made so, and its structure may differ.", "known_errors": "At 34 sites r²SCAN's search was repeated with twice the effort and another seed. Of their 60 forms, 49 kept their energy within 0.05 eV. Seven came out lower, by up to 0.4 eV (about 30% of r²SCAN's gap), and four higher, by up to 0.75. Forms in five compositions were relaxed again in cells eight times as large, in r²SCAN at the lower cutoff and with no new search. Some bare vacancies then gave their electrons to the band, and fell by 0.4 to 1.5 eV (30% of r²SCAN's gap or more), so the small cell can hold forms that a film wouldn't. They were all three neutral ones whose filled level lay within 0.3 eV of the conduction edge, three of 13 from there to 0.7, and seven of nine at +1 within 0.6, but none of 13 deeper forms. With electrons kept at the defect, 39 levels moved by 0.05 eV (root mean square; 4% of that gap), and 81 formation energies by 0.06, but 20 others, in which more than five atoms move over 0.5 Å, by 0.18 (15%). At the same structures, 16 r²SCAN levels differed in VASP by 0.04 eV, and 40 formation energies by 0.07 (root mean squares; 3 and 5% of the gap). From each method's conduction edge, 29 levels lay on average 0.57 eV higher in r²SCAN than in the RPA with G₀W₀'s edge, and 0.40 higher in HSE06 (19 and 14% of G₀W₀'s gap). DD-PBE0's and HISS's differed from the RPA's by 2 and 5% of it (root mean squares), though their gaps are 17% wider.", "lab_check": "We found no measured energy of H₂ in such a film, so that is unchecked. In crystalline ZnO, r²SCAN's harmonic H–H stretch was 1.4% under the one that measured lines imply.", "cell": {"atoms": "In72 O108", "side_Å": 13.59, "film's_density_g/cm³": 6.77}, "site": "cell 7, site 117, an O that was chosen beside its cell's widest void", "cell's_gap_eV": {"r²SCAN": 1.05, "HSE06": 2.04, "DD-PBE0": 2.67, "HISS": 3.0, "HSE06, relaxed": 2.14}, "charges": [{"charge": "0", "starting_structures": "33, of which 2 went to another place or bonding", "hydrogen_is": "H₂", "hydrogen": [{"nearest_O_Å": 2.197, "other_H_Å": 0.75, "Bader_charge_e": -0.01}, {"nearest_O_Å": 2.401, "other_H_Å": 0.75, "Bader_charge_e": -0.02}], "from_the_chosen_site_Å": 2.33, "film's_change": {"furthest_move": "O by 0.20 Å"}, "atoms_within_3.5_Å_xyz": "H 0.02 -0.14 -0.35; H -0.02 0.14 0.35; O -0.05 -0.49 -2.52; O 0.33 1.77 2.08; In -1.60 -1.99 1.08; O -0.62 -0.96 2.53; O 0.67 2.67 -1.15; O -2.96 -0.51 -0.21; In 1.18 -0.05 2.79; O 2.50 0.10 -1.78; In 0.95 1.34 -2.73; In 1.61 -1.84 -2.09; O 2.62 -1.13 1.70; In -1.95 -1.27 -2.39; O 0.85 -3.27 -0.78; In 1.47 3.05 0.86", "H's_wavenumbers_cm⁻¹": [4250, 545, 501, 401, 282, 244], "formation_energy_eV": {"r²SCAN": 0.11, "HSE06": 0.22, "DD-PBE0": 0.21, "HISS": 0.17, "HSE06, relaxed": 0.22}, "to_add_for_a_free_energy_eV": {"for its H, against 0.05 bar of H₂": {"100 °C": 0.58, "250 °C": 0.78, "400 °C": 0.98}}}], "note_on_the_runs": "A run of rough relaxations has up to four, with the time of all and the steps of the longest.", "run_times": ["rough r²SCAN relaxations of a search, in our DFT code, 11 runs (180 to 182 atoms): 52 to 582 s each on 8 vCPUs (AMD EPYC).", "relaxations with a learned potential, and not DFT (182 atoms): 5 s on one shared H100.", "r²SCAN relaxation and single point, in our DFT code (182 atoms): 307 s on 8 vCPUs (AMD EPYC).", "single points in HSE06, DD-PBE0, HISS, with the search for lower states, in our DFT code, 2 runs (180 to 182 atoms): 43 to 46 s each on one H200.", "HSE06 relaxation and single point, in our DFT code (182 atoms): 32 s on one H200.", "r²SCAN force constants by finite differences, in our DFT code (182 atoms): 628 s on 8 vCPUs (AMD EPYC).", "the molecule H₂ in each method, in our DFT code (2 atoms): 69 s on one H200.", "r²SCAN relaxation and single point, in our DFT code (180 atoms): 17 s on one H200.", "HSE06 relaxation and single point, in our DFT code (180 atoms): 21 s on one H100.", "single points in r²SCAN, HSE06, DD-PBE0, HISS, with the search for lower states, in our DFT code (180 atoms): 144 s on one H200.", "single points in HSE06, with the search for lower states, in our DFT code (180 atoms): 45 s on one H200."]}